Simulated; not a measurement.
{"formula": "PtSnTe4", "space_group": "P2/m", "property": "band gap", "method": {"name": "HSE06, without phonons or spin–orbit coupling, but for the values that name the coupling", "program": "dft", "known_error": "In our tests HSE06 closed several narrow gaps, of up to 0.3 eV, and an optical one of 0.75 eV. A zero can also be false where the real crystal has a lower symmetry."}, "notes": ["The calculation keeps the crystal's symmetry, so it could miss a gap that needs orbitals or charges to order, or atoms to pair."], "values": {"band_gap_eV": 0.0, "band_gap_with_spin_orbit_eV": 0.0}, "structure": {"cell": {"a": 5.828, "b": 4.107, "c": 7.093, "beta": 91.1}, "sites": [["Pt", "1a", 0, 0, 0], ["Sn", "1f", 0, 0.5, 0.5], ["Te", "2m", 0.2809, 0, 0.3141], ["Te", "2n", 0.2493, 0.5, 0.8601]], "relaxed_in": "r²SCAN+rVV10", "starting_structure": "a calculated one from the Alexandria database"}, "ground_state": {"method": "r²SCAN+rVV10", "program": "dft", "energy_above_hull_meV_per_atom": 21, "band_gap_eV": 0.0, "band_gap_with_spin_orbit_eV": 0.0, "magnetic_order": "none"}, "notes_on_the_results": {"notes": ["When HSE06 is made self-consistent with spin–orbit coupling, there is still no gap."]}, "run_times": {"this_property": ["HSE06 single point with band energies (6 atoms, 96 k-points, bands at 6 k-points): 23 s on 16 vCPUs (AMD EPYC).", "HSE06 single point (6 atoms, 96 k-points): 16 s on 16 vCPUs (AMD EPYC).", "r²SCAN+SOC single point with band energies (6 atoms, 168 k-points, with a search for the band edges over many further k-points): 18 s on 16 vCPUs (AMD EPYC).", "HSE06+SOC single point with band energies (6 atoms, 96 k-points, bands at 4 k-points): 2.5 min on 16 vCPUs (AMD EPYC).", "r²SCAN single point, 2 runs (6 atoms): 7 s (60 k-points) and 22 s (504 k-points) on 4 vCPUs (AMD EPYC).", "r²SCAN single point with band energies (6 atoms, 280 k-points, bands at 372 k-points): 8 s on 16 vCPUs (AMD EPYC).", "Together these used 60 vCPU-minutes."]}}